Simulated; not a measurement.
{"formula": "Fr2MnF6", "space_group": "Fm-3m", "property": "Bader charges", "method": {"name": "r²SCAN+U (U = 1.7 eV on Mn), with Bader's analysis of the density", "program": "our DFT code", "known_error": "In our tests on over 100 crystals, our DFT code's and VASP's mean charges of an element differed by 0.01 e in the median, and by about 0.3 e at most, in perchlorates, where our DFT code's match a calculation with all the electrons."}, "notes": ["A Bader charge is not an oxidation state: in a salt it's usually smaller, and in an alloy it also counts how the atoms share the space.", "Our own script averages the atoms' charges, and gives any maximum of the density on a bond between two like atoms of a non-metal or metalloid to those atoms.", "The values leave out spin–orbit coupling.", "The remaining notes are on the crystal's structure and ground state.", "Nearly all the compounds of Fr from which the hull is built are copies of like elements' compounds, so a missing competing phase is likelier than usual.", "In our tests on five chlorides and bromides, the gap in r²SCAN with a U was up to 1.5 eV too narrow. We have tested no fluoride, whose gap may be several eV too narrow.", "With spin–orbit coupling a gap in r²SCAN+U is usually too narrow, so it needn't be nearer the real one than the gap without.", "r²SCAN+U can choose the wrong magnetic order, or give one to a crystal that really has none."], "caution": "The crystal's structure or ground state is in some doubt; see the notes after the results.", "structure": {"cell": {"a": 9.151}, "sites": [["Fr", "8c", 0.25, 0.25, 0.25], ["Mn", "4a", 0, 0, 0], ["F", "24e", 0.1985, 0, 0]], "relaxed_in": "r²SCAN+U (U = 1.7 eV on Mn)", "starting_structure": "a guess, made by putting other elements into another crystal's structure, with its cell estimated from like compounds, by learned potentials and a fit to DFT's volumes"}, "values": {"mean_charges_e": {"Fr": 0.96, "Mn": 2.25, "F": -0.7}, "mean_basin_volumes_Å3": {"Fr": 39.5, "Mn": 6.2, "F": 15.6}}, "ground_state": {"method": "r²SCAN+U", "program": "our DFT code", "energy_above_hull_meV_per_atom": 0, "magnetic_order": "ferromagnetic", "kind_of_order_is_decided_in_this_method": false}, "notes_on_the_results": {"notes": ["The basins leave out 7% of the cell, where the density is under 0.001 electrons per bohr³.", "The remaining notes are on the crystal's structure and ground state.", "The magnetic order is undecided, since the lowest states are too close to rank with confidence.", "The gap depends on the order: in r²SCAN+U and on the same k-points, another state, with opposed spins and no net moment, has a gap that is 0.12 eV wider."]}, "run_times": {"this_property": ["Our DFT code, r²SCAN+U single point with Bader charges (9 atoms, 6×6×6 k-mesh, spin-polarised): 34 s on 4 vCPUs (Intel Xeon)."]}}